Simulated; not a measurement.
{"formula": "LuTaO4", "space_group": "P2_1/c", "property": "refractive index and optical absorption", "method": {"name": "r²SCAN by independent particles, moved to HSE06's gap, without excitons, local fields, phonons or spin–orbit coupling", "program": "dft", "known_error": "In our tests on 54 crystals with direct gaps over 1.2 eV, it missed the refractive index measured below the gap by 3% on average, while Abbe numbers were about a quarter too high, and absorption near the edge was often only half the measured."}, "notes": ["r²SCAN puts lutetium's filled 4f level too high, so it may form the valence top here or mix into it, where a real crystal's doesn't.", "The onsets share the error of HSE06's gap. In our tests on 35 oxides of early transition metals to which it gave over 4 eV, HSE06's gap was always wider than the measured one, mostly an edge of absorption, by 1.0 eV on average.", "Coordinates of k are in the reciprocal axes of the conventional cell.", "The remaining notes are on the crystal's structure and ground state.", "In a wide-gap oxide of Ti, V, Nb, Ta, Mo or W, the gap in r²SCAN is typically 0 to 15% below the measured edge of absorption, by our tests.", "With spin–orbit coupling a gap in r²SCAN is usually too narrow, so it needn't be nearer the real one than the gap without."], "caution": "Some of these results are doubtful; see the notes after them.", "structure": {"cell": {"a": 7.481, "b": 5.239, "c": 7.486, "beta": 98.03}, "sites": [["Lu", "4e", 0.1474, 0.2227, 0.383], ["Ta", "4e", 0.3355, 0.731, 0.1816], ["O", "4e", 0.1066, 0.5199, 0.1744], ["O", "4e", 0.18, 0.0129, 0.1135], ["O", "4e", 0.3293, 0.619, 0.9339], ["O", "4e", 0.4306, 0.0991, 0.8107]], "relaxed_in": "r²SCAN", "starting_structure": "a guess, made by putting other elements into another crystal's structure, and relaxing or resizing it with learned potentials"}, "values": {"refractive_index_at_long_wavelengths": 2.09, "electronic_permittivity": 4.36, "refractive_index_at_589_nm": 2.13, "refractive_index_at_589_nm_by_polarisation": {"at 30° from c": 2.09, "along b": 2.14, "at 38° from a": 2.16}, "birefringence_at_long_wavelengths": 0.064, "birefringence_at_589_nm": 0.07, "abbe_number": 37, "onset_of_direct_absorption_at_1_per_μm_eV": 5.56, "onset_above_band_gap_eV": 0.19, "onset_of_direct_absorption_at_10_per_μm_eV": 5.74, "direct_absorption_at_589_nm_per_μm": 0, "efficiency_of_an_ideal_solar_cell_0.5_μm_thick_by_direct_absorption_percent": 0.0}, "measured": ["Measured on LuTaO4 (M'-type fergusonite, P2/a, P2/c): electronic permittivity 4.18 (ceramic, 300 K, infrared reflectivity fit)."], "ground_state": {"method": "r²SCAN", "program": "dft", "energy_above_hull_meV_per_atom": 20, "magnetic_order": "none"}, "notes_on_the_results": {"notes": ["Every transition is moved up by 1.17 eV, which makes the least direct gap 5.48 eV, as in HSE06. The band gap in HSE06 is 5.37 eV, and without phonons nothing is absorbed between the two.", "The transition across r²SCAN's least direct gap, at a point near k = (0, 0.2, 0), is weak: its Kane energy 2|p|²/m is 0.06 eV, as a mean over polarisations. The first transition at that point whose mean Kane energy is 1 eV or more lies 0.64 eV higher.", "Some polarisation reaches 1 per μm at 5.53 eV, and at 5.62 eV all of them do, a spread of 0.09 eV. The first polarisation lies along b and the last at 34° from c, 90° apart.", "Up to 12 eV, the mean ε₂, smoothed, has peaks of 5.9 at 7.2 eV and 5.3 at 10.3 eV.", "Spin–orbit coupling, which is left out, narrows the least direct gap by 0.07 eV, and may move the onsets by as much.", "The remaining notes are on the crystal's structure and ground state.", "The crystal lies 20 meV per atom above another structure of this formula, one from the Materials Project in space group P2/c."]}, "run_times": {"this_property": ["HSE06 single point with band energies (24 atoms, 16 k-points, bands at 4 k-points): 34 s on 16 vCPUs (AMD EPYC).", "r²SCAN single point with independent-particle optics, 2 runs (24 atoms, 54 k-points): 49 s (1 k-point for the optics, 80 empty bands) and 19 min (106 empty bands) on 4 vCPUs (AMD EPYC).", "Together these used 89 vCPU-minutes."]}}